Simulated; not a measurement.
{"formula": "HfSnGe2O7", "space_group": "C2", "property": "Pockels effect", "method": {"name": "r²SCAN perturbation theory for χ⁽²⁾, the Raman tensors, the Born charges and the vibrations at Γ, in a clamped cell at 0 K and at low optical frequency", "program": "The DFT code, with our own scripts for combining those by Veithen, Gonze and Ghosez's formula", "known_error": "In our tests of χ⁽²⁾, from which the electrons' part follows, on 17 crystals with gaps over 1.5 eV in r²SCAN, a main entry was typically 15% from the one measured with infrared light and at worst 3 times it, in NaNO₂, and small entries were far rougher."}, "notes": ["The electrons' response keeps r²SCAN's own gap, which is about 3.4 eV on its k-mesh, though a mesh can miss the band edges. The electrons' part of r doesn't rest on the vibrations, and is given for its own best directions.", "Here x lies along a, and z is normal to a and b.", "Where a cation has a lone pair, as Pb, Bi and Sn can, r²SCAN can greatly overstate the polar distortion, as it did in PbTiO₃ and Sn₂P₂S₆.", "The values leave out spin–orbit coupling.", "The remaining notes are on the crystal's structure and ground state.", "The gap in r²SCAN is typically 20 to 30% too narrow, by our tests."], "values": {"largest_r_pm_per_V": null, "largest_n3r_pm_per_V": null, "largest_n3r_over_the_permittivity_along_the_field_pm_per_V": null, "largest_electrons_part_pm_per_V": 1.25, "refractive_indices_for_light_polarised": {"at θ = 9° from z and φ = 180° from x": 1.993, "along b": 2.029, "at θ = 81° from z and φ = 0° from x": 2.078}}, "structure": {"cell": {"a": 7.192, "b": 8.66, "c": 4.863, "beta": 100.42}, "sites": [["Hf", "2a", 0, 0, 0], ["Sn", "2a", 0, 0.4011, 0], ["Ge", "4c", 0.2193, 0.6819, 0.4315], ["O", "2b", 0, 0.6144, 0.5], ["O", "4c", 0.1253, 0.1972, 0.2472], ["O", "4c", 0.1869, 0.8484, 0.2246], ["O", "4c", 0.1981, 0.0314, 0.7528]], "relaxed_in": "r²SCAN", "starting_structure": "a calculated one from the Open Quantum Materials Database"}, "ground_state": {"method": "r²SCAN", "program": "dft", "energy_above_hull_meV_per_atom": 90, "magnetic_order": "none"}, "notes_on_the_results": {"notes": ["No r is given. A vibration at Γ is imaginary, at 32i cm⁻¹, so in r²SCAN the crystal would distort, unless zero-point motion or heat holds it. The ions' response is given only at a minimum. That vibration's kinetic energy is 54% Sn, 35% O and 10% Ge. Moving the atoms along the vibration at 32i cm⁻¹ would lower the space group to P1."]}, "run_times": {"this_property": ["r²SCAN DFPT Raman tensors and χ⁽²⁾ with their ground state (11 atoms, 36 k-points, 80-point k-mesh for the density and further k-points of its own for the field's response): 71 s on 16 vCPUs (AMD EPYC).", "r²SCAN DFPT Γ-point phonons, permittivity and Born charges with their ground state (11 atoms, 75 k-points, further k-points of its own for the field's response): 24 s on 16 vCPUs (AMD EPYC).", "r²SCAN DFPT Γ-point phonons with their ground state (11 atoms, 288 k-points): 54 s on 16 vCPUs (AMD EPYC).", "Together these used 40 vCPU-minutes."]}}